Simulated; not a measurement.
{"formula": "LiMgP", "space_group": "Pnma", "property": "band gap", "method": {"name": "HSE06, without phonons or spin–orbit coupling, but for the values that name the coupling", "program": "dft", "known_error": "In our tests on 150 semiconductors to which it gave 1 to 4 eV, HSE06 missed the measured gap by 0.3 eV on average, and was up to about 1 eV too narrow in ionic ones."}, "structure": {"cell": {"a": 8.509, "b": 4.235, "c": 6.014}, "sites": [["Li", "4c", 0.1125, 0.25, 0.0094], ["Mg", "4c", 0.1366, 0.25, 0.5092], ["P", "4c", 0.3763, 0.25, 0.7647]], "relaxed_in": "r²SCAN", "starting_structure": "a calculated one from the Alexandria database"}, "values": {"band_gap_eV": 2.16, "gap_type": "direct", "valence_top_at": "Γ", "conduction_bottom_at": "Γ", "least_direct_gap_eV": 2.16, "band_gap_with_spin_orbit_eV": 2.15}, "measured": ["Measured on LiMgP (cubic MgAgAs type (C1b, half-Heusler), F-43m): band gap 2.3 eV (powder, 300 K, UV-Vis diffuse reflectance)."], "ground_state": {"method": "r²SCAN", "program": "dft", "energy_above_hull_meV_per_atom": 12, "band_gap_eV": 1.91, "magnetic_order": "none"}, "notes_on_the_results": {"notes": ["The gap with spin–orbit coupling is HSE06's, less the 0.01 eV that the coupling takes from the gap in r²SCAN on this structure.", "The remaining notes are on the crystal's structure and ground state.", "The crystal lies 12 meV per atom above another structure of this formula, one from the Materials Project in space group F-43m."]}, "run_times": {"this_property": ["HSE06 single point with band energies (12 atoms, 54 k-points, bands at 2 k-points): 16 s on 16 vCPUs (Intel Xeon).", "r²SCAN+SOC single point with band energies (12 atoms, 54 k-points, with a search for the band edges over many further k-points): 10 s on 16 vCPUs (Intel Xeon).", "Together these used 6.9 vCPU-minutes.", "Of these, the runs added for a study of the band edges with spin–orbit coupling (methods run: r²SCAN+SOC) used 2.7 vCPU-minutes.", "A calculation may also rest on runs that weren't added for it."]}}